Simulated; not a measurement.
{"formula": "CaAu4In5", "space_group": "C2/m", "property": "Bader charges", "method": {"name": "r²SCAN, with Bader's analysis of the density", "program": "our DFT code", "known_error": "In our tests on over 100 crystals, our DFT code's and VASP's mean charges of an element differed by 0.01 e in the median, and by about 0.3 e at most, in perchlorates, where our DFT code's match a calculation with all the electrons."}, "notes": ["Sites are numbered by element in the order of the structure's list, and are given only where an element's atoms differ by 0.05 e or more.", "A Bader charge is not an oxidation state: in a salt it's usually smaller, and in an alloy it also counts how the atoms share the space.", "Our own script averages the atoms' charges, and gives any maximum of the density on a bond between two like atoms of a non-metal or metalloid to those atoms.", "Electrons between the atoms, as in an electride, count as an atom's unless the density has a maximum there.", "The values leave out spin–orbit coupling."], "structure": {"cell": {"a": 14.064, "b": 4.731, "c": 7.041, "beta": 94.5}, "sites": [["Ca", "2a", 0, 0, 0], ["Au", "4i", 0.1715, 0, 0.7525], ["Au", "4i", 0.4776, 0, 0.738], ["In", "2c", 0, 0, 0.5], ["In", "4i", 0.3205, 0, 0.4823], ["In", "4i", 0.3328, 0, 0.0121]], "relaxed_in": "r²SCAN", "starting_structure": "a calculated one from the Alexandria database"}, "values": {"mean_charges_e": {"Ca": 1.41, "Au": -1.01, "In": 0.52}, "charges_of_unlike_sites_e": {"Au1": -1.06, "Au2": -0.96, "In1": 0.49, "In2": 0.57, "In3": 0.49}, "mean_basin_volumes_Å3": {"Ca": 13.6, "Au": 27.4, "In": 22.1}}, "ground_state": {"method": "r²SCAN", "program": "our DFT code", "energy_above_hull_meV_per_atom": 80, "magnetic_order": "none"}, "run_times": {"this_property": ["Our DFT code, r²SCAN single point with Bader charges (10 atoms, 384 k-points): 11 s on 16 vCPUs (AMD EPYC)."]}}